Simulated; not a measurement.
{"formula": "Sr3N2", "space_group": "C2/m", "property": "refractive index and optical absorption", "method": {"name": "r²SCAN by independent particles, moved to HSE06's gap, without excitons, local fields, phonons or spin–orbit coupling", "program": "dft", "known_error": "In our tests on 54 crystals with direct gaps over 1.2 eV, it missed the refractive index measured below the gap by 3% on average, while Abbe numbers were about a quarter too high, and absorption near the edge was often only half the measured."}, "notes": ["The onsets share the error of HSE06's gap. In our tests on 150 semiconductors to which it gave 1 to 4 eV, HSE06 missed the measured gap by 0.3 eV on average, and was up to about 1 eV too narrow in ionic ones.", "The remaining notes are on the crystal's structure and ground state.", "The gap in r²SCAN is typically 20 to 30% too narrow, by our tests."], "caution": "Some of these results are doubtful; see the notes after them.", "values": {"refractive_index_at_long_wavelengths": 2.43, "electronic_permittivity": 5.89, "refractive_index_at_589_nm": 2.76, "refractive_index_at_589_nm_by_polarisation": {"perpendicular to the ab plane": 2.69, "along b": 2.75, "along a": 2.85}, "birefringence_at_long_wavelengths": 0.105, "birefringence_at_589_nm": 0.164, "abbe_number": null, "onset_of_direct_absorption_at_1_per_μm_eV": 2.3, "onset_above_band_gap_eV": 0.71, "onset_of_direct_absorption_at_10_per_μm_eV": 2.61, "direct_absorption_at_589_nm_per_μm": 0.11, "efficiency_of_an_ideal_solar_cell_0.5_μm_thick_by_direct_absorption_percent": 11.5}, "structure": {"cell": {"a": 15.897, "b": 4.059, "c": 10.064, "beta": 100.67}, "sites": [["Sr", "2a", 0, 0, 0], ["Sr", "4i", 0.0273, 0, 0.658], ["Sr", "4i", 0.2913, 0, 0.3815], ["Sr", "4i", 0.3277, 0, 0.0385], ["Sr", "4i", 0.3717, 0, 0.7262], ["N", "4i", 0.1419, 0, 0.4881], ["N", "4i", 0.1802, 0, 0.128], ["N", "4i", 0.4704, 0, 0.1899]], "relaxed_in": "r²SCAN", "starting_structure": "a guess, made by putting other elements into another crystal's structure, and relaxing or resizing it with learned potentials"}, "ground_state": {"method": "r²SCAN", "program": "dft", "energy_above_hull_meV_per_atom": 56, "magnetic_order": "none"}, "notes_on_the_results": {"notes": ["Every transition is moved up by 0.45 eV, which makes the least direct gap 1.71 eV, as in HSE06. The band gap in HSE06 is 1.59 eV, and without phonons nothing is absorbed between the two.", "The transition across r²SCAN's least direct gap, at Γ, is forbidden or nearly so: its Kane energy 2|p|²/m is under 0.01 eV. The first transition at that point whose mean Kane energy is 1 eV or more lies 0.50 eV higher.", "Direct absorption that is under 1 per μm, but can still matter in a thick piece, begins at the least direct gap of 1.71 eV.", "Some polarisation reaches 1 per μm at 2.22 eV, and at 2.46 eV all of them do, a spread of 0.24 eV. The first polarisation lies at 35° from c and the last at 40° from c, 75° apart.", "Up to 9 eV, the mean ε₂, smoothed by 0.1 eV, has a peak of 6.4 at 4.0 eV.", "Light of 589 nm lies above the direct gap, so the index there is the real part of a complex one, which we haven't tested and which can change fast with the wavelength. The mean index rises by 0.4774 from 656 to 486 nm, for an Abbe number of 3.7, which doesn't count, since the crystal absorbs at or near those wavelengths.", "Sunlight (AM1.5G) offers 25.9 mA/cm² above the band gap of 1.59 eV, of which a film 500 nm thick on a mirror, with no reflection at its front, absorbs 9.9 by direct transitions. With only the radiative loss of a perfect absorber with that gap, a film's efficiency would be 11.5%.", "The remaining notes are on the crystal's structure and ground state.", "Another structure of this formula, one from the Materials Project in space group Ia-3, lies 35 meV per atom below the crystal."]}, "run_times": {"this_property": ["HSE06 single point with band energies (15 atoms, 60 k-points, bands at 4 k-points): 77 s on 16 vCPUs (Intel Xeon).", "r²SCAN single point with independent-particle optics (15 atoms, 60 k-points, 166 bands, k·p interpolation between the k-points): 2.0 min on 4 vCPUs (Intel Xeon).", "r²SCAN single point with independent-particle optics (15 atoms, 60 k-points, 1 k-point for the optics, 67 empty bands): 44 s on 4 vCPUs (Intel Xeon).", "Together these used 31 vCPU-minutes."]}}